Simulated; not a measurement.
{"formula": "Ca3Cu2Ga4", "space_group": "C2/m", "property": "Bader charges", "method": {"name": "r²SCAN, with Bader's analysis of the density", "program": "our DFT code", "known_error": "In our tests on over 100 crystals, our DFT code's and VASP's mean charges of an element differed by 0.01 e in the median, and by about 0.3 e at most, in perchlorates, where our DFT code's match a calculation with all the electrons."}, "notes": ["Sites are numbered by element in the order of the structure's list, and are given only where an element's atoms differ by 0.05 e or more.", "A Bader charge is not an oxidation state: in a salt it's usually smaller, and in an alloy it also counts how the atoms share the space.", "Our own script averages the atoms' charges, and gives any maximum of the density on a bond between two like atoms of a non-metal or metalloid to those atoms.", "Electrons between the atoms, as in an electride, count as an atom's unless the density has a maximum there."], "structure": {"cell": {"a": 10.592, "b": 4.355, "c": 8.505, "beta": 110.56}, "sites": [["Ca", "2a", 0, 0, 0], ["Ca", "4i", 0.3216, 0, 0.35], ["Cu", "4i", 0.4048, 0, 0.7338], ["Ga", "4i", 0.0292, 0, 0.364], ["Ga", "4i", 0.2664, 0, 0.9251]], "relaxed_in": "r²SCAN", "starting_structure": "a calculated one from the Alexandria database"}, "values": {"mean_charges_e": {"Ca": 1.36, "Cu": -0.67, "Ga": -0.68}, "charges_of_unlike_sites_e": {"Ga1": -0.73, "Ga2": -0.64}, "mean_basin_volumes_Å3": {"Ca": 13.9, "Cu": 21.8, "Ga": 24.6}}, "ground_state": {"method": "r²SCAN", "program": "our DFT code", "energy_above_hull_meV_per_atom": 18, "magnetic_order": "none"}, "run_times": {"this_property": ["Our DFT code, r²SCAN single point with Bader charges (9 atoms, 480 k-points): 16 s on 16 vCPUs (AMD EPYC)."]}}